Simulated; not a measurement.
{"formula": "Hf2Ga3", "space_group": "Fdd2", "property": "surface energy and work function", "of": {"face": "(1 1 1)", "terminations": ["Hf, with Ga at 0.33 Å beneath it as cut", "Ga, with Ga at 0.09 Å and Hf at 0.26 Å beneath it as cut"]}, "method": {"name": "r²SCAN on a slab", "program": "dft", "known_error": "In our r²SCAN tests, work functions were 0.2 eV too low on average and up to 0.7 (37 faces of 16 crystals), and five elements' mean surface energies within 21% of measurement; compounds' are untested."}, "notes": ["The surface stress is rough: in our test on one face of a metal, it went from 0.8 to 1.9 N/m with the mesh and the thickness.", "The slab's two sides differ, so its energy and stress are their means, and any pair of numbers is in the order of the terminations.", "The slab is bare and stoichiometric. A learned potential (PET-OMat) chose its cut and starting positions, from which r²SCAN relaxed it, with its middle held. A reconstruction may have been missed, and no other thickness was tried.", "The values leave out spin–orbit coupling."], "caution": "Some of these results are doubtful; see the notes after them.", "values": {"mean_surface_energy_J_per_m2": 1.84, "work_function_eV": [4.0, 4.55], "mean_tensile_surface_stress_averaged_over_directions_N_per_m": 2.2, "outer_atoms_move_out_from_slab_middle_A": [{"Hf": -0.2}, {"Ga": 0.14}]}, "structure": {"cell": {"a": 9.363, "b": 13.62, "c": 5.449}, "sites": [["Hf", "16b", 0.0689, 0.1977, 0], ["Ga", "8a", 0, 0, 0.1327], ["Ga", "16b", 0.0699, 0.1155, 0.5102]], "relaxed_in": "r²SCAN", "starting_structure": "a measured one from the Crystallography Open Database", "slab": {"atoms": 30, "thickness_A": 13.4, "surface_cell": {"a": 5.42, "b": 7.33, "gamma": 100.8}}}, "ground_state": {"method": "r²SCAN", "program": "dft", "energy_above_hull_meV_per_atom": 0, "magnetic_order": "none"}, "notes_on_the_results": {"notes": ["Relaxing moves Ga atoms by up to 1.1 Å, so the values are of a face that has rearranged, and may no longer end as it was cut.", "The cut breaks 28.2 Hf–Ga (2.78 to 3.14 Å), 7.7 Hf–Hf (3.33 to 3.36 Å) and 5.1 Ga–Ga (2.67 to 2.72 Å) bonds per nm², for the two new faces together.", "Another cut of this face gives 1.8 J/m², as the mean of its two sides."]}, "run_times": {"this_property": ["The learned potential PET-OMat, first guess at the structure, which DFT may not use (10 atoms): 14 s on 4 vCPUs (AMD EPYC).", "The learned potential PET-OMat, screening and relaxations of candidate slabs, 4 runs (at most 112 atoms): from 35 s (1 face) to 3.5 min (12 faces) on 16 vCPUs (AMD EPYC), summing to 6.1 min.", "r²SCAN relaxation in a fixed cell, 5 runs (cell with vacuum): from 67 s (30 atoms, 35 k-points, 5 steps) to 1.9 min (40 atoms, 28 k-points, 6 steps) on 16 vCPUs (AMD EPYC), summing to 7.3 min.", "r²SCAN single point, 9 runs: from 22 s (10 atoms, 10×10×10 k-mesh) to 1.8 min (30 atoms, 80 k-points, cell with vacuum) on 16 vCPUs (AMD EPYC), summing to 11 min.", "Together these used 6.6 vCPU-hours.", "These runs were for 5 cuts of its faces together."]}}